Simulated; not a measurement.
{"formula": "ScHfAl6", "space_group": "P4/mmm", "property": "Bader charges", "method": {"name": "r²SCAN, with Bader's analysis of the density", "program": "our DFT code", "known_error": "In our tests on over 100 crystals, our DFT code's and VASP's mean charges of an element differed by 0.01 e in the median, and by about 0.3 e at most, in perchlorates, where our DFT code's match a calculation with all the electrons."}, "notes": ["Sites are numbered by element in the order of the structure's list, and are given only where an element's atoms differ by 0.05 e or more.", "A Bader charge is not an oxidation state: in a salt it's usually smaller, and in an alloy it also counts how the atoms share the space.", "Our own script averages the atoms' charges, and gives any maximum of the density on a bond between two like atoms of a non-metal or metalloid to those atoms.", "Electrons between the atoms, as in an electride, count as an atom's unless the density has a maximum there.", "The values leave out spin–orbit coupling."], "values": {"mean_charges_e": {"Sc": 1.25, "Hf": 0.71, "Al": -0.33}, "charges_of_unlike_sites_e": {"Al1": -0.4, "Al2": -0.25, "Al3": -0.32}, "mean_basin_volumes_Å3": {"Sc": 11.5, "Hf": 17.1, "Al": 17.8}}, "structure": {"cell": {"a": 4.071, "c": 8.151}, "sites": [["Sc", "1a", 0, 0, 0], ["Hf", "1b", 0, 0, 0.5], ["Al", "1c", 0.5, 0.5, 0], ["Al", "1d", 0.5, 0.5, 0.5], ["Al", "4i", 0, 0.5, 0.2501]], "relaxed_in": "r²SCAN", "starting_structure": "a calculated one from the Alexandria database"}, "ground_state": {"method": "r²SCAN", "program": "our DFT code", "energy_above_hull_meV_per_atom": 6, "magnetic_order": "none"}, "run_times": {"this_property": ["Our DFT code, r²SCAN single point with Bader charges (8 atoms, 648 k-points): 14 s on 4 vCPUs (AMD EPYC)."]}}